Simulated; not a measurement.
{"formula": "Ce(HPO3)2", "space_group": "P-3m1", "property": "electronic permittivity and Born charges", "method": {"name": "HSE06 perturbation theory, with the ions held, on the structure from r²SCAN+rVV10", "program": "dft", "known_error": "In our tests of HSE06 on 19 crystals without moments, the electronic permittivity was typically 2% from the measured one, and at worst 35% too low, but no tested crystal was molecular or hydrogen-bonded."}, "notes": ["The indices and the reflectance, at normal incidence, hold well below the gap and above the vibrations, and the polarisability is by Clausius and Mossotti's relation. A single permittivity is a mean over directions, and the single index and the reflectance follow from the mean electronic permittivity. The principal indices are listed lowest first, and the birefringence is their spread.", "Tensors have x along a and y in the plane of a and b, and a Born tensor is that of the atom at its site's listed position, with a row for each direction of the field.", "The remaining notes are on the crystal's structure and ground state.", "The gap in r²SCAN+rVV10 is typically 20 to 30% too narrow, by our tests."], "caution": "Some of these results are doubtful; see the notes after them.", "structure": {"cell": {"a": 5.748, "c": 5.186}, "sites": [["Ce", "1a", 0, 0, 0], ["H", "2d", "1/3", "2/3", 0.4056], ["P", "2d", "1/3", "2/3", 0.6755], ["O", "6i", 0.1867, 0.8133, 0.7616]], "relaxed_in": "r²SCAN+rVV10", "starting_structure": "a measured one from the Crystallography Open Database"}, "values": {"electronic_permittivity": 3.16, "refractive_index": 1.78, "principal_refractive_indices": [1.657, 1.835, 1.835], "birefringence": 0.178, "reflectance_below_the_gap": 0.078, "electronic_polarisability_Å3_per_formula_unit": 14.8, "electronic_permittivity_tensor": [[3.37, 0, 0], [0, 3.37, 0], [0, 0, 2.75]], "born_charges_e": [{"site": "Ce", "mean": 5.74, "tensor": [[6.29, 0, 0], [0, 6.29, 0], [0, 0, 4.63]]}, {"site": "H", "mean": -0.29, "tensor": [[-0.31, 0, 0], [0, -0.31, 0], [0, 0, -0.25]]}, {"site": "P", "mean": 3.88, "tensor": [[4.66, 0, 0], [0, 4.66, 0], [0, 0, 2.33]]}, {"site": "O", "mean": -2.15, "tensor": [[-3.18, 1.17, 1.18], [1.17, -1.82, -0.68], [0.8, -0.46, -1.46]]}]}, "ground_state": {"method": "r²SCAN+rVV10", "program": "dft", "energy_above_hull_meV_per_atom": 120, "magnetic_order": "none"}, "notes_on_the_results": {"notes": ["The structure's stability wasn't tested in HSE06. In r²SCAN+rVV10 a vibration at Γ is imaginary, at 54i cm⁻¹.", "The remaining notes are on the crystal's structure and ground state.", "Its volume ends 6% smaller and its cell's c ends 8% shorter than in the measured structure from which it began. The calculation leaves out thermal and zero-point expansion."]}, "run_times": {"this_property": ["HSE06 single point (11 atoms, 36 k-points): 22 s on 16 vCPUs (Intel Xeon).", "HSE06 DFPT permittivity and Born charges with their ground state (11 atoms, 36 k-points, 4×4×4 k-mesh for the field's response in a reduced basis, 8×8×8 k-mesh for the sum of the electric susceptibility, 3×3×3 k-mesh for the exact exchange in that response): 9.1 min on 16 vCPUs (AMD EPYC).", "Together these used 2.5 vCPU-hours."]}}